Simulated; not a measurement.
{"formula": "CrMn4Al3", "space_group": "P4/mmm", "property": "magnetocrystalline anisotropy and orbital moments", "method": {"name": "r²SCAN with spin–orbit coupling, in the projected form, by second variation, summed by tetrahedra", "program": "dft", "known_error": "On 20 ferromagnetic metals in our tests, given their measured structures and orders, it had the measured easy direction for 16 and the anisotropy constant within a factor of two for 10, but another order can reverse its sign. r²SCAN has no unique form for spins that can tilt. On 60 random magnets with small cells, in the DFT code but with smearing, older PAW data and coarser k-meshes, the spin–orbit part in its multicollinear form, which we trust less, differed from the projected form's by a median of 21%, and had the other sign for 6. In the projected form, second variation came within 10% of self-consistent runs for 56 of the 58 of those that had both."}, "notes": ["The anisotropy is for 0 K, and includes the dipolar energy. We haven't tested the orbital moments against measurements.", "The remaining notes are on the crystal's structure and ground state.", "r²SCAN puts the magnetic metals Cr, Fe and Co too low in energy beside many of their compounds, so one that has been made can seem unstable, most of all where that element is among its competing phases.", "r²SCAN can give a metal moments that are too large, or that the real one lacks, and can choose the wrong order.", "r²SCAN's large moments on Mn made several metals' volumes over 5% too large in our tests."], "values": {"anisotropy_constant_MJ_per_m3": 0.34, "anisotropy_energy_meV_per_magnetic_atom": 0.047, "easy_axis": "c", "direction_is_clear_of_the_k_point_error": true, "orbital_moments_μB": {"spins along c": {"Cr": -0.014, "Mn1": 0.016, "Mn2": 0.017}, "spins along a": {"Cr": -0.014, "Mn1": 0.012, "Mn2": 0.013}}}, "structure": {"cell": {"a": 2.817, "c": 13.87}, "sites": [["Cr", "1a", 0, 0, 0], ["Mn", "2h", 0.5, 0.5, 0.1197], ["Mn", "2h", 0.5, 0.5, 0.3728], ["Al", "1b", 0, 0, 0.5], ["Al", "2g", 0, 0, 0.2441]], "relaxed_in": "r²SCAN", "starting_structure": "a calculated one from the Alexandria database"}, "ground_state": {"method": "r²SCAN", "program": "dft", "energy_above_hull_meV_per_atom": 40, "magnetic_order": "antiferromagnetic"}, "notes_on_the_results": {"notes": ["In the calculated order, spins are opposed in all of the Cr–Mn1 pairs at 2.59 Å and in none of the Cr–Cr pairs at 2.82 Å. An element's sites are numbered as they come in the structure. The real crystal's pattern can be another.", "Spin–orbit coupling is added to the collinear state by second variation. In r²SCAN the spin moments within atomic spheres are Cr ±2.97, Mn1 ±3.03, Mn2 ±3.22 μB. The magnetic atoms are taken to be those of Cr, Mn1 and Mn2.", "The easy axis is c. Spins at right angles to it, along a, cost 0.047 meV per magnetic atom more, so K = 0.343 MJ/m³, to within about 0.021 from the k-points and how they are summed.", "In meV per magnetic atom, the energy along a less that along c is made of +0.159 from spin–orbit coupling in second variation with smearing, +0.006 from removing the smearing and −0.118 from the dipolar fields between the atoms (without a sample's shape). Half the change in each element's spin–orbit energy is Cr +0.010, Mn +0.148, Al +0.000. That splits what two elements cause together equally between them, and would add up to the first part if second order were exact.", "Orbital moments are means over a site's atoms, projected on orthogonalised (Löwdin) atomic orbitals, in second variation, and positive where parallel to the atom's spin.", "The dipolar part is summed over the spin density of the run without spin–orbit coupling. It leaves out each atom's field on itself, taking an atom to be all the points that lie nearest to it. With touching spheres as the atoms, it would be −0.117 meV per magnetic atom, in place of −0.118.", "In its projected form, r²SCAN sees the spin density only along the direction that is being tested, so a tilt of the spins away from that direction has no exchange field.", "The finest k-mesh has 1,568 points. The directions' energies are summed on it by tetrahedra, which have no smearing but converge more slowly with the k-mesh. The density, the spin and orbital moments and the elements' shares have a Gaussian smearing of 0.1 eV. The PAW data and the cutoff, of 528 eV, are the defaults of the DFT code."]}, "run_times": {"this_property": ["r²SCAN single point (16 atoms, 196 k-points, spin-polarised): 20 s on 4 vCPUs (Intel Xeon).", "NumPy and SciPy, dipolar sum over the spin density: 8 s on 4 vCPUs (Intel Xeon).", "r²SCAN single point with force-theorem magnetic anisotropy, continued from the converged state, 2 runs (16 atoms, 196 k-points, spin-polarised): 96 s and 4.6 min (1,568-point k-mesh for the non-self-consistent bands) on 4 vCPUs (Intel Xeon).", "Together these used 27 vCPU-minutes."]}}